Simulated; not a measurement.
{"formula": "AgF", "space_group": "Fm-3m", "property": "relaxed structure and ground state", "method": {"name": "r²SCAN", "program": "ABINIT 10.8.3", "in_general": "The crystal is relaxed with density functional theory in ABINIT, a plane-wave PAW code, using r²SCAN, a meta-GGA functional, with spin. DFT starts from a learned potential's guess (PET-MAD or PET-OMat) where that lies near the starting structure, and from the starting structure too where the guess goes far. A few collinear magnetic orders are tried wherever a moment survives, and the relaxation keeps the starting symmetry unless such an order lowers it. All this is at 0 K, for perfectly ordered crystals, without zero-point energy, spin–orbit coupling, a Hubbard U or long-range dispersion forces. ABINIT's PAW files are the JTH set, which was made with PBE.", "caveats": ["With this program's PAW files, the formation energies of some oxides, nitrides and fluorides lay 0.04 to 0.07 eV per atom from another program's in tests."]}, "structure": {"cell": {"a": 4.923}, "sites": [["Ag", "4a", 0, 0, 0], ["F", "4b", 0.5, 0.5, 0.5]], "relaxed_in": "r²SCAN", "starting_structure": "a measured one from the Crystallography Open Database", "before_relaxation": {"space_group": "Fm-3m", "cell": {"a": 4.92}, "sites": [["Ag", "4a", 0, 0, 0], ["F", "4b", 0.5, 0.5, 0.5]]}}, "values": {"volume_Å3_per_atom": 14.92, "density_g_per_cm3": 7.06, "formation_energy_eV_per_atom": -1.121, "band_gap_eV": 0.0, "magnetic_order": "none"}, "measured": ["Measured at an unlisted temperature: a = 4.920 Å (Wyckoff, Crystal Structures, volume 1, 1963; COD 9008598). The relaxed volume is 0.2% larger."], "notes_on_the_results": {"notes": ["Relaxed AgF: space group Fm-3m, 2 atoms in the primitive cell, 14.92 Å³ per atom, 7.06 g/cm³", "Neighbours: Ag has 6 F at 2.46 Å [AgF₆ octahedron]. F has 6 Ag at 2.46 Å. The shortest Ag–Ag distance is 3.48 Å.", "Formation energy: −1.121 eV per atom, from fcc Ag (space group Fm-3m) and F₂ molecules.", "Magnetism: no moments. No lower state came from starting with parallel or opposed spins.", "Band gap (r²SCAN): none, as the valence and conduction bands overlap, by at least 0.11 eV. The density of states at the Fermi level, averaged over about 0.1 eV, is 0.08 per eV per atom."]}, "run_times": {"this_calculation": ["ABINIT, r²SCAN single point, 6 runs (light settings): from 23 s (2 atoms, 8×8×8 k-mesh) to 2.1 min (4 atoms, 256 k-points, spin-polarised) on 16 vCPUs (AMD EPYC), summing to 5.2 min.", "The learned potential PET-OMat, finite-difference Hessian to precondition DFT's relaxation, 2 runs (2 atoms): 9 to 10 s each on 4 vCPUs (AMD EPYC).", "ABINIT, r²SCAN relaxation, 2 runs (2 atoms, 3 steps): 1.9 min (12×12×12 k-mesh) and 2.8 min (15×15×15 k-mesh) on 16 vCPUs (AMD EPYC).", "ABINIT, r²SCAN single point with band energies (2 atoms, 11×11×11 k-mesh, bands at 520 k-points): 72 s on 16 vCPUs (AMD EPYC).", "Together these used 3.0 vCPU-hours."]}}